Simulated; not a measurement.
{"material": "amorphous SiO₂/largely crystalline HfO₂ with an oxide layer of Sm, at 10.9×10¹⁴ cations/cm²", "family": "thinner and thicker dipole layers between amorphous silica and largely crystalline hafnia", "design": {"dopant": "Sm", "codopant": null, "share": 50, "cations": 12}, "added_cations_1e14_per_cm2": {"Sm": 10.88}, "method": "Learned potentials made this structure. NEP89 quenched the two films, and PET-MAD relaxed them, and then, with every mass set to 25 u, melted the middle of the stack at 5000 K, held it at 3200 K for 4.5 ps, cooled it to 1400 K in 9 ps and then to 100 K, and relaxed it. r²SCAN in our DFT code at 500 eV (PAW, Γ point, dipole correction) then relaxed it for up to 12 steps, towards 0.12 eV/Å. Atoms tagged 0 stayed where the potentials put them, and those tagged 2 moved as one body. The undoped stacks' and crystalline oxides' values were calculated beforehand in our DFT code, with the same PAW files. A threshold shift is the vacuum step of a blank, which is the same stack with a layer of HfO₂, less this stack's. The learned potential is poor for open 4f shells, so it melted Y in place of Sm, and only the DFT relaxation tells the two apart. There Sm is trivalent, with its 4f electrons held in the core, so their levels are left out of the gap. The blank's layer has as many cations as this one. What HSE06 adds to the blank is taken from a blank with eight. No cell was tested for whether bonds still join the silica to the hafnia.", "check_against_measurements": "At this dose the method failed its check. With La, Al and Y, mean shifts from the blank were 0.37 V off, where predicting no shift gives 0.29, though the three came out in the measured order. From the stack with no layer, which wasn't the check's zero, they were 0.20 V off. The measured values were interpolated or scaled from other doses, and the other elements and quantities are unchecked at this one. No measured shift was compared for Sm.", "limits": "There is no silicon channel, gate metal or fixed charge, and the layer was put at the interface by hand. The potentials have no explicit long-range electrostatics. PET-MAD's energies favour large dipoles more than r²SCAN's do, so it probably exaggerates differences between layers. The slab's free faces can set its gap. The melt's height is fixed by an assumed volume for each oxide, which the added thickness mostly repeats.", "note": "This is one small glass. Its step scatters from glass to glass by 0.6 to 1.2 V, depending on the layer, so only the mean of many is a prediction. A state's shares are as our DFT code divides it among the atoms, and another division would give other shares.", "caution": "Some of these results are doubtful; see the notes after them.", "zero_of_the_shifts": "The blank only adds HfO₂ to HfO₂, which should shift nothing, yet its vacuum step lies 0.41 ± 0.05 V from that of the stack with no layer, for an unknown cause. So the zero of these shifts is unsure by about that much, and those from the blank were mostly more negative than the measured ones.", "threshold_shift_of_all_cells_V": {"mean": -0.687, "standard_error": 0.083, "cells": 125, "mean_from_the_stack_with_no_layer": -0.275}, "r2SCAN": {"vacuum_step_hafnia_less_silica_eV": -0.555, "slab_gap_eV": 3.353, "highest_filled_state_shares": {"Si": 0.0, "O": 0.96, "Hf": 0.04, "Sm": 0.0}, "lowest_empty_state_shares": {"Si": 0.5, "O": 0.49, "Hf": 0.0, "Sm": 0.01}, "threshold_shift_V": -0.969, "largest_force_left_eV_per_angstrom": 0.09, "dopants": {"Sm": {"effective_coordination_number": 5.44, "oxygen_bond_angstrom": 2.333, "share_of_its_oxygens_on_Si": 0.32, "share_of_its_oxygens_on_Hf": 0.57}}, "Si_O_Si_bridges": 44, "oxygens_on_one_Si": 9, "O_O_bonds": 0}, "structure_from_the_learned_potentials": {"cell_angstrom": [10.5, 10.5, 31.0], "elements": "Si O O O O O O O O O Si Si O Si O O O O O Si O O Si Si Si O O Si O O O O O Si Si Si Si O O O Si O Si O O Si O Si O O O O O O O Si Si O O Si O Si Si O O Si O O O O O Si Hf Hf O Hf Hf O O O Hf O Hf O O O O O O O O O O O Hf Hf O O O O O O O O O O O Hf O O O Hf O Hf Hf O Hf O O Hf O Hf Hf O O Hf O O Hf O O Hf Hf O Hf O O O Hf O Hf O O Hf O Sm Sm Sm O Sm O O Sm Sm O O Sm O O Sm Sm Sm O O Sm O O O O O Sm O O O", "tags": "010010000000111110100001100110100011110101010110101010110010011000011110111212122212222222211122112221121221121212111212122211122111212111121221111111111111111111111111111111", "positions_angstrom": [[1.001, 0.464, 6.428], [10.345, 9.04, 10.631], [0.733, 9.462, 5.801], [10.414, 1.648, 6.087], [4.482, 5.382, 11.273], [9.079, 9.995, 8.765], [3.467, 5.588, 7.64], [7.79, 6.24, 5.44], [2.524, 7.428, 5.815], [0.857, 7.606, 7.753], [3.625, 1.691, 6.892], [9.263, 5.832, 6.023], [8.648, 0.422, 12.658], [2.651, 9.719, 10.819], [6.3, 3.027, 12.317], [9.838, 1.289, 10.407], [6.905, 5.673, 11.957], [1.061, 4.887, 7.99], [0.596, 1.386, 12.793], [0.24, 6.236, 8.383], [2.949, 3.075, 7.378], [9.174, 3.035, 8.12], [0.988, 7.881, 6.15], [7.619, 3.989, 12.265], [3.208, 4.455, 11.404], [4.939, 6.402, 5.492], [7.831, 2.153, 6.062], [1.348, 0.147, 13.542], [0.221, 6.44, 9.964], [4.55, 7.909, 7.572], [5.04, 1.782, 10.415], [6.599, 3.22, 8.12], [0.977, 0.293, 8.034], [2.572, 4.368, 8.253], [9.615, 1.541, 12.036], [0.04, 0.043, 9.487], [1.644, 6.486, 13.321], [7.507, 9.06, 10.636], [10.41, 6.859, 5.43], [5.293, 7.575, 12.51], [3.802, 6.824, 6.607], [9.02, 3.04, 12.296], [9.294, 2.764, 6.496], [7.846, 4.051, 10.458], [5.089, 1.95, 6.224], [5.636, 6.503, 11.328], [2.702, 4.15, 9.881], [7.906, 3.385, 9.097], [1.588, 0.217, 10.232], [3.947, 0.714, 8.125], [4.835, 0.928, 13.106], [9.305, 6.053, 7.647], [2.34, 0.622, 14.752], [6.349, 5.993, 7.602], [2.198, 5.199, 12.456], [5.034, 2.084, 12.014], [7.565, 9.588, 9.096], [6.233, 4.165, 5.665], [0.524, 7.229, 12.333], [6.339, 5.727, 5.995], [6.504, 0.295, 8.87], [4.948, 0.517, 9.394], [0.753, 7.719, 10.805], [2.498, 0.951, 5.98], [7.126, 8.416, 8.077], [6.422, 2.822, 6.533], [9.533, 4.225, 5.77], [0.709, 6.031, 14.556], [5.693, 7.098, 9.86], [3.822, 9.934, 16.987], [4.201, 9.88, 10.331], [5.906, 7.376, 8.307], [8.799, 5.918, 18.147], [8.989, 3.418, 21.334], [10.239, 7.032, 19.146], [8.884, 7.034, 25.141], [0.578, 5.722, 20.465], [1.881, 8.288, 23.557], [1.621, 7.362, 20.849], [1.884, 0.313, 23.751], [3.633, 9.7, 24.04], [5.383, 8.288, 23.559], [1.011, 3.632, 17.625], [0.136, 5.884, 25.564], [3.633, 3.077, 25.512], [8.884, 5.561, 23.755], [0.134, 8.324, 25.513], [5.382, 3.038, 23.555], [7.129, 3.076, 25.511], [7.133, 8.326, 25.516], [3.635, 0.637, 25.565], [7.871, 1.83, 20.749], [7.287, 6.184, 19.368], [1.742, 10.324, 19.569], [3.634, 4.449, 24.04], [0.134, 9.699, 24.043], [9.316, 7.292, 16.62], [7.316, 4.536, 21.829], [0.134, 3.076, 25.51], [7.132, 0.637, 25.57], [1.884, 3.039, 23.555], [3.865, 5.474, 21.192], [0.096, 4.544, 21.966], [3.634, 5.886, 25.568], [3.448, 9.723, 21.882], [8.883, 8.288, 23.559], [5.385, 0.313, 23.751], [1.787, 0.598, 21.354], [9.908, 4.653, 16.965], [5.382, 5.563, 23.752], [2.14, 7.341, 17.313], [7.133, 9.699, 24.045], [7.093, 9.972, 21.898], [1.885, 7.033, 25.139], [5.926, 5.359, 20.554], [10.4, 1.749, 21.198], [8.983, 0.174, 21.43], [8.882, 0.312, 23.756], [0.215, 9.807, 21.942], [5.384, 1.784, 25.139], [1.877, 3.2, 15.966], [8.883, 1.784, 25.14], [5.383, 7.034, 25.141], [7.132, 5.887, 25.565], [7.759, 4.521, 13.834], [3.596, 7.708, 21.3], [9.468, 4.479, 19.641], [0.134, 0.636, 25.566], [1.885, 1.786, 25.138], [8.545, 9.827, 19.667], [0.087, 1.928, 17.814], [1.426, 8.388, 18.902], [7.132, 4.45, 24.04], [3.238, 2.045, 21.178], [0.134, 4.45, 24.04], [5.456, 8.098, 15.321], [5.404, 3.328, 20.435], [3.5, 8.18, 19.401], [6.645, 8.98, 19.953], [1.886, 5.564, 23.749], [3.487, 3.63, 19.889], [3.63, 8.327, 25.51], [8.883, 3.038, 23.557], [5.79, 4.08, 16.986], [4.835, 4.723, 15.222], [7.555, 8.566, 16.163], [3.536, 2.866, 14.706], [5.556, 0.697, 17.493], [5.616, 7.471, 20.898], [8.754, 8.873, 12.363], [5.656, 0.167, 19.674], [6.308, 8.507, 18.038], [4.295, 7.826, 17.326], [4.303, 9.192, 13.705], [0.666, 9.509, 17.332], [2.302, 8.126, 10.555], [2.007, 0.725, 17.175], [1.771, 4.729, 19.291], [3.67, 3.09, 12.228], [9.166, 5.54, 15.058], [5.513, 1.428, 21.501], [8.595, 1.3, 18.295], [8.072, 7.521, 14.172], [2.507, 9.94, 12.465], [6.149, 6.183, 14.204], [7.575, 0.124, 16.788], [4.817, 4.906, 18.539], [0.329, 9.494, 14.03], [6.97, 2.681, 17.825], [4.771, 2.344, 16.339], [0.813, 8.072, 15.714], [2.675, 7.55, 13.983], [7.247, 5.536, 16.528], [2.764, 2.504, 18.432]]}, "structure_after_r2SCAN": {"cell_angstrom": [10.5, 10.5, 31.0], "elements": "Si O O O O O O O O O Si Si O Si O O O O O Si O O Si Si Si O O Si O O O O O Si Si Si Si O O O Si O Si O O Si O Si O O O O O O O Si Si O O Si O Si Si O O Si O O O O O Si Hf Hf O Hf Hf O O O Hf O Hf O O O O O O O O O O O Hf Hf O O O O O O O O O O O Hf O O O Hf O Hf Hf O Hf O O Hf O Hf Hf O O Hf O O Hf O O Hf Hf O Hf O O O Hf O Hf O O Hf O Sm Sm Sm O Sm O O Sm Sm O O Sm O O Sm Sm Sm O O Sm O O O O O Sm O O O", "tags": "010010000000111110100001100110100011110101010110101010110010011000011110111212122212222222211122112221121221121212111212122211122111212111121221111111111111111111111111111111", "positions_angstrom": [[1.001, 0.464, 6.428], [10.384, 9.023, 10.578], [0.733, 9.462, 5.801], [10.414, 1.648, 6.087], [4.644, 5.375, 11.291], [9.079, 9.995, 8.765], [3.467, 5.588, 7.64], [7.79, 6.24, 5.44], [2.524, 7.428, 5.815], [0.857, 7.606, 7.753], [3.625, 1.691, 6.892], [9.263, 5.832, 6.023], [8.649, 0.515, 12.622], [2.704, 9.704, 10.803], [6.332, 3.09, 12.248], [9.881, 1.299, 10.385], [7.061, 5.746, 11.896], [1.061, 4.887, 7.99], [0.638, 1.431, 12.757], [0.24, 6.236, 8.383], [2.949, 3.075, 7.378], [9.174, 3.035, 8.12], [0.988, 7.881, 6.15], [7.668, 4.039, 12.226], [3.321, 4.519, 11.351], [4.939, 6.402, 5.492], [7.831, 2.153, 6.062], [1.358, 0.145, 13.445], [0.239, 6.436, 9.966], [4.55, 7.909, 7.572], [5.06, 1.778, 10.397], [6.599, 3.22, 8.12], [0.977, 0.293, 8.034], [2.572, 4.368, 8.253], [9.653, 1.596, 12.004], [0.061, 0.032, 9.483], [1.775, 6.531, 13.287], [7.487, 9.062, 10.618], [10.41, 6.859, 5.43], [5.403, 7.626, 12.507], [3.802, 6.824, 6.607], [9.1, 3.119, 12.249], [9.294, 2.764, 6.496], [7.867, 4.072, 10.439], [5.089, 1.95, 6.224], [5.739, 6.573, 11.332], [2.767, 4.203, 9.862], [7.906, 3.385, 9.097], [1.623, 0.19, 10.215], [3.947, 0.714, 8.125], [4.858, 1.092, 13.166], [9.305, 6.053, 7.647], [2.351, 0.482, 14.702], [6.349, 5.993, 7.602], [2.334, 5.284, 12.391], [5.071, 2.141, 11.973], [7.565, 9.588, 9.096], [6.233, 4.165, 5.665], [0.621, 7.244, 12.325], [6.339, 5.727, 5.995], [6.504, 0.295, 8.87], [4.958, 0.51, 9.384], [0.806, 7.716, 10.783], [2.498, 0.951, 5.98], [7.126, 8.416, 8.077], [6.422, 2.822, 6.533], [9.533, 4.225, 5.77], [0.939, 5.976, 14.54], [5.684, 7.123, 9.849], [4.067, 9.851, 16.555], [4.24, 9.867, 10.304], [5.906, 7.376, 8.307], [9.066, 5.976, 18.162], [9.375, 3.478, 21.332], [10.514, 7.132, 19.107], [9.314, 7.149, 25.084], [0.848, 5.852, 20.442], [2.311, 8.403, 23.5], [1.898, 7.476, 20.823], [2.314, 0.428, 23.695], [4.063, 9.815, 23.984], [5.813, 8.403, 23.502], [1.335, 3.734, 17.639], [0.566, 5.999, 25.508], [4.063, 3.192, 25.455], [9.314, 5.676, 23.698], [0.563, 8.439, 25.457], [5.812, 3.152, 23.499], [7.559, 3.191, 25.454], [7.563, 8.441, 25.46], [4.065, 0.752, 25.508], [8.235, 1.893, 20.748], [7.637, 6.493, 19.469], [2.143, 10.448, 19.494], [4.064, 4.564, 23.984], [0.563, 9.814, 23.986], [9.567, 7.25, 16.614], [7.7, 4.639, 21.799], [0.564, 3.19, 25.453], [7.562, 0.752, 25.513], [2.314, 3.154, 23.499], [4.199, 5.596, 21.226], [0.496, 4.6, 21.915], [4.064, 6.001, 25.511], [3.84, 9.869, 21.812], [9.312, 8.403, 23.502], [5.815, 0.427, 23.694], [2.167, 0.715, 21.28], [10.167, 4.656, 17.022], [5.812, 5.678, 23.695], [2.358, 7.401, 17.326], [7.563, 9.814, 23.988], [7.517, 9.982, 21.85], [2.315, 7.148, 25.082], [6.276, 5.527, 20.615], [10.776, 1.827, 21.146], [9.374, 0.224, 21.372], [9.312, 0.427, 23.699], [0.63, 9.904, 21.879], [5.814, 1.899, 25.082], [2.028, 3.102, 15.941], [9.313, 1.899, 25.084], [5.813, 7.149, 25.084], [7.562, 6.002, 25.508], [7.756, 4.477, 13.824], [3.862, 7.85, 21.267], [9.729, 4.594, 19.66], [0.564, 0.751, 25.509], [2.314, 1.9, 25.082], [8.936, 9.862, 19.623], [0.445, 2.057, 17.954], [1.693, 8.488, 18.876], [7.562, 4.564, 23.984], [3.573, 2.188, 21.1], [0.564, 4.564, 23.983], [5.75, 8.116, 15.354], [5.741, 3.531, 20.349], [3.765, 8.276, 19.354], [7.047, 8.962, 19.925], [2.316, 5.678, 23.692], [3.806, 3.817, 19.906], [4.059, 8.442, 25.454], [9.312, 3.153, 23.5], [5.976, 4.119, 17.039], [4.902, 4.904, 15.412], [7.851, 8.634, 16.118], [3.754, 3.043, 14.642], [5.807, 0.626, 17.424], [5.869, 7.602, 20.9], [8.794, 8.874, 12.37], [6.075, 0.175, 19.64], [6.55, 8.634, 18.007], [4.616, 7.52, 17.35], [4.266, 9.453, 14.099], [0.85, 9.601, 17.355], [2.348, 8.114, 10.516], [2.29, 0.833, 17.103], [2.069, 4.887, 19.285], [3.715, 3.138, 12.148], [9.35, 5.414, 15.018], [5.885, 1.516, 21.44], [8.878, 1.4, 18.29], [8.31, 7.419, 14.17], [2.55, 9.963, 12.43], [6.256, 6.261, 14.159], [7.876, 0.26, 16.662], [5.103, 5.199, 18.518], [0.291, 9.52, 13.892], [7.135, 2.73, 17.863], [5.013, 2.376, 16.26], [0.999, 8.141, 15.674], [2.771, 7.616, 13.968], [7.476, 5.495, 16.654], [3.157, 2.729, 18.376]]}, "notes_on_the_results": {"known_limit": "Where our DFT code holds a lanthanide's 4f shell in the core, it uses pslibrary's PAW files with an added f projector. That projector was set by agreement with VASP, so a repeat in VASP isn't wholly independent. "}, "run_times": ["melt and quench of 2 cells with the learned potential PET-MAD, 64 runs (174 atoms): 2,109 to 6,602 s each on 4 vCPUs (AMD EPYC, Intel Xeon).", "r²SCAN relaxation in our DFT code, 126 runs (174 atoms): 210 to 1,578 s each on 16 vCPUs (AMD EPYC, Intel Xeon).", "HSE06 single point in our DFT code, 4 runs (174 atoms): 785 to 1,140 s each on 16 vCPUs (AMD EPYC, Intel Xeon)."]}